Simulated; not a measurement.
{"reaction": "[TiO(H₃SiO₄)₂(H₂O)₂] + H₂O ⇌ [Ti(H₃SiO₄)₂(OH)₃(H₂O)]⁻ + H⁺", "what": "Loss of a proton from Ti(IV) with 2 × silicate, at a net charge of 0", "ligand": {"name": "silicate", "as_a_neutral_molecule": "H₄SiO₄", "SMILES_without_its_movable_protons,_and_with_its_donors_numbered": "[O-:1][Si]([O-:2])([O-:3])[O-:4]"}, "about": "An equilibrium in water at 25 °C and infinite dilution, of the sort that decides what wet etches, cleans and polishes dissolve and keep in solution. A complex here has one central atom, and is given in its lowest form found, with whatever number of bound waters that has. Ions and ligands are crossed to fill series, so many of these species would really precipitate, polymerise or react further, or form too slowly to be seen, and none of that is considered.", "series": ["Loss of a proton from M(IV) with 2 × silicate, at a net charge of 0", "Loss of a proton from Ti(IV) with 2 × L, at a net charge of 0", "Loss of a proton from Ti(IV) with n × silicate, at a net charge of 0", "Loss of a proton from Ti(IV) with 2 × silicate, at a net charge of q"], "method": {"solvent": "There are two models of the water, both inside a continuum. The fuller one gives each solute 12 explicit outer waters, beyond any that are bound to its centre. The other has no outer waters. The continuum has no hydrogen bonds, and hydrates small or highly charged ions too weakly, so without outer waters a reaction that neutralises charge is often too favourable by many powers of ten.", "structures": "The learned potential OrbMol-v2, with a cheap continuum and corrections from DFT, searched the number of bound waters, the donors, the protons' places, the shape and the conformation. The lowest forms were then relaxed in B3LYP-D4 by PySCF, in C-PCM water with SMD's radii, with def2-SVP on H to F, def2-TZVP on heavier atoms (less the main groups' f functions), and diffuse functions on N, chalcogens and halogens. They were ranked by their free energy in ωB97M-V, the main method, less 8 kJ/mol for each bound water, which is our estimate of its gain from outer waters. The lowest was given outer waters, as were any close second and any likely form with one or two more bound waters, which may last only among outer ones. The lowest of those was then taken, by that method and the potential's vibrations, or by DFT's own where those were in doubt. It's used in every method. The model with no outer waters uses the form from which that cluster was begun, which needn't be its own lowest. Except under its clusters, a species is described below as it is with no outer waters.", "outer_waters": "The learned potential searched about 250 arrangements of the outer waters on that form, and B3LYP-D4 relaxed the whole of the likeliest cluster in which the solute keeps its protons and ligands. Its vibrations are from one-sided differences of DFT's forces, less the potential's estimate of their anharmonic error. A solute X has the chemical potential of X(H₂O)₁₂, less that of (H₂O)₁₂ at a twelfth of the liquid's concentration. One minimum so stands for the liquid's many arrangements. Bound waters may come off as it relaxes, which leaves more than 12 outer ones, and those further ones are subtracted at water's own chemical potential. The solute's conformation isn't searched again among the waters, so it may keep an inner hydrogen bond that they would really open. A free ligand, or an ion with only water's ligands, usually has the mean of two or three independent searches. Any CCSD(T) value with outer waters is ωB97M-V's, plus what CCSD(T) changes in the reaction without them, in which each proton is for this counted as H₃O⁺ less H₂O. There is none if a species has another form among the waters.", "free_energies": "All methods share the terms for nuclear motion: a rigid rotor with B3LYP-D4's unscaled harmonic vibrations, from differences of its forces, with Grimme's free-rotor entropy for modes under about 100 cm⁻¹. Small imaginary wavenumbers, which waters' nearly free turns often give, count as real. The terms include the spin's multiplicity and the symmetry number, which for a complex and its clusters is that of its donors on the nearest ideal polyhedron, halved if it's chiral and its ligand isn't. A linear complex has the whole molecule's, if that is larger. Other forms, conformers and orbital degeneracy aren't counted. Solutes are at 1 mol/L, and water is the pure liquid.", "stand_ins": "So it searched again, with a closed-shell element standing in for the centre, for the outer waters of [TiO(H₃SiO₄)₂(H₂O)₃], and for the forms and outer waters of [Ti(H₃SiO₄)₂(OH)₃(H₂O)]⁻. DFT relaxed both results with the real element, and the second was taken if it was clearly lower or a new form.", "energies": "Final energies are single points by PySCF, in the def2-TZVPD basis with density fitting, in SMD's continuum of water at 25 °C, with SMD18's radii for Br and I and at least 2 Å for each metal. Elements past Kr have def2's scalar-relativistic core potentials, and there is no other relativity, no spin–orbit coupling and no counterpoise correction. The second continuum is C-PCM, with 1.2 times the van der Waals radii (1.32 Å for H, and at least 2.4 Å for metals) and no surface tensions. The values in a vacuum are on the same structures. There most ions with two or more negative charges don't bind their last electrons, which only the basis holds in.", "water": "With outer waters, a water molecule's chemical potential is the step from (H₂O)₁₂ to (H₂O)₁₃, by the means of about 16 searches of each. Without them, it's that of one molecule in the continuum, at 55.34 mol/L.", "protons": "With outer waters, the proton's chemical potential is calculated, as the step from (H₂O)₁₂ to H⁺(H₂O)₁₂. Without them it isn't calculated: its hydration free energy is −1112.5 kJ/mol, which Tissandier and colleagues derived from measurements (as given by Kelly, Cramer and Truhlar, J. Phys. Chem. B 111, 408).", "properties": "Charges, spins and Wiberg's bond orders are of ωB97M-V's orbitals in SMD, in intrinsic atomic orbitals that are built on the free atoms' Hartree–Fock orbitals. The frontier levels are that calculation's too, where the lowest empty one is often a diffuse state, and the dipole is about the centre of mass.", "tests": "Of 464 species that were searched again with twice the starts, 13 came out over 14 kJ/mol lower with outer waters, which is 2.5 powers of ten in a constant, and 13 as much higher. The largest fall was 25 kJ/mol. Of 925 searches of outer waters on ions that had several, 1 ended over 25 kJ/mol above their middle one, or the lower of two. Such a stray is left out, but wouldn't be noticed in a complex with a ligand, which nearly always has only one. In 189 reactions with no outer waters, ωB97M-V/def2-QZVPPD was 2.9 kJ/mol from the main method on average (4.2% of their free energies' mean size). In 189 reactions with no outer waters, ωB97M-V by Psi4 was 0.9 kJ/mol from the main method on average (1.3% of their free energies' mean size).", "runs": "The runs below include those on rival forms, whose warnings needn't apply to the forms that are used."}, "results": [{"model": "with 12 outer waters", "equation": "[TiO(H₃SiO₄)₂(H₂O)₂] + H₂O ⇌ [Ti(H₃SiO₄)₂(OH)₃(H₂O)]⁻ + H⁺", "known_error": "Against 183 pKa values of complexes and oxoacids that were measured, or follow from measured constants, ωB97M-V's values with 12 outer waters were 1.6 powers of ten off on average (26% of their mean size), with a mean error of −0.3. The other methods' average misses were: PBE0-D3(BJ) 2.2, r²SCAN-D4 2.6, CCSD(T) 2.1 (on 81). Between like-charged cases that differ only in the ion or the ligand, the 1548 changes were off by 55% of their measured mean size, and 90% of the 1221 of a power of ten or more had the right sign. Within one oxidation state, the 563 changes were off by 80% of their measured mean size, and 85% of the 362 of a power of ten or more had the right sign. The check of ωB97M-V, whose marks were 2 powers of ten, 50% and 85%, was missed. For the 50 with this case's charges, the mean error was −1.0, with a standard deviation of 2.2. For the 3 with this ion, the mean error was −1.4. For the 2 with this ligand, the mean error was +1.0.", "scatter": "Independent searches of one solute's outer waters scatter by about 6 kJ/mol, which here is a standard deviation of about 1.4 in the value.", "pKa": {"ωB97M-V": 8.2, "PBE0-D3(BJ)": 8.9, "r²SCAN-D4": 7.3}, "agreement": "The 3 methods agree in sign, and span 1.6, or 20% of ωB97M-V's value. They share the structures and the model of the water, whose errors aren't in that spread."}, {"model": "with no outer waters", "equation": "[TiO(H₃SiO₄)₂(H₂O)₃] ⇌ [Ti(H₃SiO₄)₂(OH)₃(H₂O)]⁻ + H⁺", "known_error": "Against 184 pKa values of complexes and oxoacids that were measured, or follow from measured constants, ωB97M-V's values with no outer waters were 3.7 powers of ten off on average (61% of their mean size), with a mean error of −1.6. The other methods' average misses were: PBE0-D3(BJ) 3.7, r²SCAN-D4 3.6, LC-ωPBE-D3(BJ) 3.8, CCSD(T) 4.3 (on 98). Between like-charged cases that differ only in the ion or the ligand, the 1583 changes were off by 91% of their measured mean size, and 87% of the 1256 of a power of ten or more had the right sign. Within one oxidation state, the 564 changes were off by 118% of their measured mean size, and 85% of the 363 of a power of ten or more had the right sign. The check of ωB97M-V, whose marks were 2 powers of ten, 50% and 85%, was missed. For the 51 with this case's charges, the mean error was −1.4, with a standard deviation of 3.9. For the 3 with this ion, the mean error was −6.1. For the 2 with this ligand, the mean error was +2.7.", "pKa": {"ωB97M-V": 3.9, "PBE0-D3(BJ)": 6.3, "r²SCAN-D4": 4.1, "LC-ωPBE-D3(BJ)": 7.7}, "agreement": "The 4 methods agree in sign, and span 3.8, or 97% of ωB97M-V's value. They share the structures and the model of the water, whose errors aren't in that spread.", "in_another_continuum": {"ωB97M-V in C-PCM": 2.3}}], "free_energy's_parts_kJ_per_mol": {"ωB97M-V energy in a vacuum": 1244.4, "ωB97M-V SMD solvation": -60.2, "the protons' cited hydration": -1112.5, "B3LYP-D4 nuclear motion, with spin and symmetry": -49.6, "total with no outer waters": 22.0, "ωB97M-V change to the model with outer waters": 24.8, "total with 12 outer waters": 46.8}, "species": [{"species": "[TiO(H₃SiO₄)₂(H₂O)₃]", "spin": "singlet", "coordination_number": 6, "shape": "distorted octahedral", "opposite_each_other": ["H₂O and O", "H₂O and O of H₃SiO₄", "H₂O and O of H₃SiO₄"], "bonds_to_the_centre": [{"donor": "O of H₃SiO₄", "B3LYP-D4_lengths_Å": [1.905, 1.91], "ωB97M-V_bond_orders": [0.68, 0.69]}, {"donor": "O", "B3LYP-D4_lengths_Å": [1.651], "ωB97M-V_bond_orders": [1.89]}, {"donor": "H₂O", "B3LYP-D4_lengths_Å": [2.167, 2.212, 2.65], "ωB97M-V_bond_orders": [0.3, 0.27, 0.1]}], "ωB97M-V_charges_e": {"Ti": 1.39, "H₃SiO₄, on average": -0.53, "H₂O, on average": 0.13, "O": -0.7}, "the_ligands'_movable_protons_are_on": {"O": 6}, "most_positive_proton": {"on": "O", "ωB97M-V_charge_e": 0.442, "B3LYP-D4_bond_length_Å": 0.971}, "ωB97M-V_levels_eV": {"highest filled": -10.625, "lowest empty": 0.425}, "ωB97M-V_dipole_D": 16.41, "ωB97M-V_SMD_solvation_energy_kJ_per_mol": -261.4, "B3LYP-D4_zero_point_energy_kJ_per_mol": 456.3, "symmetry_number": 1, "searched": {"relaxations by the learned potential": 308, "constitutions ranked by DFT": 32, "forms that DFT began to relax": 9}, "other_forms": [{"form": "[Ti(H₃SiO₄)₂(OH)₂(H₂O)]", "spin": "singlet", "shape": "trigonal bipyramidal", "donors": {"O of H₃SiO₄": 2, "H₂O": 1, "OH": 2}, "the_ligands'_movable_protons_are_on": {"O": 6}, "free_energy_above_it_with_no_outer_waters_kJ_per_mol": {"ωB97M-V": -13.0, "PBE0-D3(BJ)": -20.1, "r²SCAN-D4": -17.3, "LC-ωPBE-D3(BJ)": -13.1}}, {"form": "[Ti(H₃SiO₄)₂(OH)₂]", "spin": "singlet", "shape": "tetrahedral", "donors": {"O of H₃SiO₄": 2, "OH": 2}, "the_ligands'_movable_protons_are_on": {"O": 6}, "free_energy_above_it_with_no_outer_waters_kJ_per_mol": {"ωB97M-V": -16.0, "PBE0-D3(BJ)": -27.8, "r²SCAN-D4": -17.9, "LC-ωPBE-D3(BJ)": -21.7}}], "B3LYP-D4_harmonic_wavenumbers_cm⁻¹": "38 43 53 69 78 100 103 116 122 134 146 161 170 185 189 194 208 214 230 234 255 264 281 289 292 299 315 328 359 367 372 386 388 399 414 420 425 453 488 507 586 599 605 626 766 775 790 801 809 854 861 883 896 900 916 930 988 1048 1052 1095 1544 1573 1596 3424 3510 3619 3721 3748 3793 3794 3811 3812 3819 3822 3823", "B3LYP-D4_atoms_Å": "Ti 0.000 0.000 0.000; O -1.055 -0.542 -1.498; Si -2.101 -0.026 -2.595; O -1.935 1.584 -2.918; O -1.851 -0.835 -3.995; O -3.613 -0.297 -1.970; O -1.253 1.253 0.698; Si -2.698 1.941 0.679; O -3.943 0.883 0.550; O -2.692 2.959 -0.639; O -3.063 2.758 2.053; O 1.474 1.228 1.101; O -0.024 -1.300 1.017; O 1.796 -0.566 -1.072; O 0.685 1.885 -1.732; H -4.385 -0.071 -2.513; H -3.960 0.372 -0.289; H -2.417 3.391 2.400; H -2.265 2.189 -2.211; H -2.337 -0.570 -4.790; H -3.479 3.506 -0.782; H 0.795 2.745 -1.298; H 2.119 0.167 -1.625; H -0.110 1.982 -2.291; H 2.560 -0.907 -0.578; H 1.148 2.116 1.323; H 2.350 1.358 0.703", "forms_compared_with_outer_waters": {"about": "Each is from its own search, and as DFT left it. Their free energies are by ωB97M-V and the learned potential's vibrations, and are unsure by about 10 kJ/mol. ", "forms": [{"form": "[TiO(H₃SiO₄)₂(H₂O)₂]", "spin": "singlet", "shape": "square pyramidal", "donors": {"O of H₃SiO₄": 2, "H₂O": 2, "O": 1}, "the_ligands'_movable_protons_are_on": {"O": 6}, "free_energy_kJ_per_mol": 0}, {"form": "[Ti(H₃SiO₄)₂(OH)₂(H₂O)]", "spin": "singlet", "shape": "trigonal bipyramidal", "donors": {"O of H₃SiO₄": 2, "H₂O": 1, "OH": 2}, "the_ligands'_movable_protons_are_on": {"O": 6}, "free_energy_kJ_per_mol": 9}]}, "its_clusters_with_outer_waters": [{"its_form_in_this_cluster": {"form": "[TiO(H₃SiO₄)₂(H₂O)₂]", "spin": "singlet", "shape": "square pyramidal", "donors": {"O of H₃SiO₄": 2, "H₂O": 2, "O": 1}, "the_ligands'_movable_protons_are_on": {"O": 6}}, "hydrogen_bonds_given_to_the_outer_waters": 8, "hydrogen_bonds_taken_from_them": 7, "ωB97M-V_charge_on_them_e": 0.3, "B3LYP-D4_bonds_to_the_centre_Å": {"O of H₃SiO₄": [1.873, 1.884], "O": [1.687], "H₂O": [2.099, 2.114]}, "ωB97M-V_chemical_potential_less_that_with_no_outer_waters_kJ_per_mol": -28.8}], "the_first_cluster's_B3LYP-D4_atoms_Å": "Ti 0.000 0.000 0.000; O -1.343 -0.820 -1.037; Si -2.599 -0.808 -2.028; O -3.365 0.657 -2.074; O -2.078 -1.078 -3.558; O -3.638 -1.972 -1.506; O -1.165 1.169 0.885; Si -2.668 1.490 1.376; O -3.474 0.130 1.782; O -3.571 2.163 0.170; O -2.611 2.582 2.606; O 1.365 1.586 0.161; O 0.465 -1.141 1.153; O 1.284 -0.423 -1.625; O -1.488 2.637 -2.948; H -4.490 -2.064 -1.956; H -2.944 -0.699 1.924; H -1.865 2.433 3.245; H -3.551 1.148 -1.232; H -2.696 -0.930 -4.328; H -3.204 3.000 -0.221; H -1.578 3.290 -2.222; H 0.955 -0.030 -2.493; H -2.181 1.978 -2.741; H 2.230 -0.177 -1.507; H 1.292 2.228 0.923; H 2.315 1.379 -0.006; O 3.317 -0.286 3.966; H 3.707 -0.901 4.605; H 3.382 -0.746 3.095; O -1.211 4.880 1.564; H -0.325 4.470 1.682; H -1.807 4.246 2.014; O 0.197 0.579 -3.802; H -0.554 -0.051 -3.878; H -0.235 1.410 -3.497; O 0.537 -0.341 3.833; H 0.462 -0.607 2.888; H 1.509 -0.311 3.990; O -4.843 1.534 -4.238; H -4.349 1.290 -3.421; H -4.474 2.391 -4.503; O -2.276 4.327 -0.852; H -2.801 5.084 -1.153; H -1.811 4.629 -0.026; O -3.762 -0.596 -5.576; H -3.292 -0.318 -6.377; H -4.188 0.226 -5.223; O 3.662 0.366 -0.532; H 3.687 -0.319 0.182; H 4.579 0.587 -0.753; O 1.075 3.353 2.124; H 0.630 2.940 2.909; H 1.895 3.748 2.458; O 3.170 -1.426 1.457; H 2.185 -1.411 1.335; H 3.435 -2.352 1.351; O -1.993 -2.115 2.110; H -1.889 -2.347 3.045; H -1.090 -1.867 1.807; O -0.376 2.145 4.067; H -0.055 1.196 4.024; H -0.304 2.417 4.994"}, {"species": "[Ti(H₃SiO₄)₂(OH)₃(H₂O)]⁻", "spin": "singlet", "coordination_number": 6, "shape": "octahedral", "opposite_each_other": ["H₂O and OH", "O of H₃SiO₄ and OH", "O of H₃SiO₄ and OH"], "bonds_to_the_centre": [{"donor": "O of H₃SiO₄", "B3LYP-D4_lengths_Å": [1.929, 1.988], "ωB97M-V_bond_orders": [0.68, 0.56]}, {"donor": "OH", "B3LYP-D4_lengths_Å": [1.883, 1.923, 1.931], "ωB97M-V_bond_orders": [0.86, 0.72, 0.71]}, {"donor": "H₂O", "B3LYP-D4_lengths_Å": [2.258], "ωB97M-V_bond_orders": [0.24]}], "ωB97M-V_charges_e": {"Ti": 1.5, "H₃SiO₄, on average": -0.68, "H₂O": 0.14, "OH, on average": -0.43}, "the_ligands'_movable_protons_are_on": {"O": 6}, "most_positive_proton": {"on": "O", "ωB97M-V_charge_e": 0.43, "B3LYP-D4_bond_length_Å": 0.97}, "ωB97M-V_levels_eV": {"highest filled": -10.498, "lowest empty": 0.516}, "ωB97M-V_dipole_D": 10.63, "ωB97M-V_SMD_solvation_energy_kJ_per_mol": -321.6, "B3LYP-D4_zero_point_energy_kJ_per_mol": 419.9, "symmetry_number": 1, "searched": {"relaxations by the learned potential": 616, "constitutions ranked by DFT": 64, "forms that DFT began to relax": 18}, "other_forms": [{"form": "[TiO(H₃SiO₄)₂(OH)]⁻", "spin": "singlet", "shape": "tetrahedral", "donors": {"O of H₃SiO₄": 2, "O": 1, "OH": 1}, "the_ligands'_movable_protons_are_on": {"O": 6}, "free_energy_above_it_with_no_outer_waters_kJ_per_mol": {"ωB97M-V": -19.1, "PBE0-D3(BJ)": -28.3, "r²SCAN-D4": -14.4, "LC-ωPBE-D3(BJ)": -31.6}}, {"form": "[Ti(H₃SiO₄)₂(OH)₃]⁻", "spin": "singlet", "shape": "trigonal bipyramidal", "donors": {"O of H₃SiO₄": 2, "OH": 3}, "the_ligands'_movable_protons_are_on": {"O": 6}, "free_energy_above_it_with_no_outer_waters_kJ_per_mol": {"ωB97M-V": -6.0, "PBE0-D3(BJ)": -12.1, "r²SCAN-D4": -6.4, "LC-ωPBE-D3(BJ)": -10.4}}], "B3LYP-D4_harmonic_wavenumbers_cm⁻¹": "42 46 76 78 93 130 132 146 149 163 171 183 196 211 216 228 233 249 256 260 271 279 296 304 312 318 326 342 366 386 396 413 416 456 485 501 506 542 569 589 613 623 637 655 687 698 783 785 803 819 872 875 909 914 934 944 1045 1075 1100 1143 1562 3362 3438 3461 3508 3752 3796 3801 3807 3817 3817 3834", "B3LYP-D4_atoms_Å": "Ti 0.000 0.000 0.000; O 0.947 0.152 -1.742; Si 2.466 -0.301 -2.056; O 2.995 0.018 -3.578; O 2.579 -1.932 -1.818; O 3.497 0.544 -1.091; O -1.660 -0.261 -0.948; Si -1.845 -1.127 -2.300; O -1.071 -0.385 -3.550; O -3.389 -1.256 -2.841; O -1.267 -2.649 -2.026; O -0.611 2.152 -0.303; O 1.569 0.804 0.788; O -0.809 -0.032 1.699; O 0.495 -1.858 -0.017; H -3.999 -1.819 -2.343; H 1.910 -2.210 -1.148; H 2.672 -0.544 -4.297; H -0.589 -2.635 -1.311; H 3.020 0.779 -0.255; H -0.226 -0.022 -3.200; H -0.312 2.765 0.387; H -1.707 -0.393 1.766; H -1.572 2.273 -0.370; H 0.383 -2.332 0.820; H 1.574 0.937 1.748", "forms_compared_with_outer_waters": {"about": "Each is from its own search, and as DFT left it. Their free energies are by ωB97M-V and the learned potential's vibrations, and are unsure by about 10 kJ/mol. ", "forms": [{"form": "[Ti(H₃SiO₄)₂(OH)₃(H₂O)]⁻", "spin": "singlet", "shape": "octahedral", "donors": {"O of H₃SiO₄": 2, "H₂O": 1, "OH": 3}, "the_ligands'_movable_protons_are_on": {"O": 6}, "free_energy_kJ_per_mol": 0}, {"form": "[TiO(H₃SiO₄)₂(OH)]⁻", "spin": "singlet", "shape": "tetrahedral", "donors": {"O of H₃SiO₄": 2, "O": 1, "OH": 1}, "the_ligands'_movable_protons_are_on": {"O": 6}, "free_energy_kJ_per_mol": 2}]}, "its_clusters_with_outer_waters": [{"hydrogen_bonds_given_to_the_outer_waters": 8, "hydrogen_bonds_taken_from_them": 8, "ωB97M-V_charge_on_them_e": 0.0, "B3LYP-D4_bonds_to_the_centre_Å": {"O of H₃SiO₄": [1.953, 1.974], "OH": [1.912, 1.928, 1.944], "H₂O": [2.14]}, "ωB97M-V_chemical_potential_less_that_with_no_outer_waters_kJ_per_mol": -11.0}], "the_first_cluster's_B3LYP-D4_atoms_Å": "Ti 0.000 0.000 0.000; O 1.264 0.151 -1.482; Si 2.750 -0.498 -1.567; O 3.505 -0.296 -2.999; O 2.593 -2.119 -1.276; O 3.704 0.226 -0.439; O -1.552 0.112 -1.216; Si -1.988 -0.719 -2.534; O -1.818 0.147 -3.921; O -3.569 -1.130 -2.548; O -1.027 -2.066 -2.632; O -0.187 2.131 0.012; O 1.472 0.237 1.197; O -1.174 -0.128 1.545; O 0.146 -1.911 -0.212; H -4.028 -1.320 -1.691; H 1.719 -2.307 -0.841; H 3.389 -1.024 -3.688; H -0.524 -2.209 -1.787; H 3.161 0.387 0.368; H -0.975 0.666 -3.978; H -0.243 2.661 0.851; H -2.074 0.216 1.391; H -0.601 2.639 -0.730; H -0.291 -2.437 0.489; H 1.308 0.478 2.122; O -0.091 1.053 3.654; H -0.504 0.830 4.501; H -0.595 0.551 2.953; O -0.253 3.437 2.362; H -1.104 3.868 2.534; H -0.237 2.644 2.956; O -3.558 0.940 0.377; H -2.876 0.798 -0.329; H -3.868 1.852 0.278; O 2.901 1.790 -4.735; H 3.397 2.594 -4.519; H 3.217 1.113 -4.093; O -1.110 3.391 -2.204; H -0.828 4.314 -2.284; H -0.498 2.868 -2.788; O -4.800 -1.430 -0.146; H -5.765 -1.388 -0.225; H -4.521 -0.529 0.146; O -1.394 -2.790 2.034; H -1.375 -1.799 1.997; H -0.853 -3.022 2.804; O 3.169 -2.238 -4.737; H 3.419 -3.002 -4.169; H 2.185 -2.304 -4.822; O 0.409 1.622 -3.558; H 1.217 1.794 -4.095; H 0.744 1.098 -2.782; O 0.443 -2.354 -4.932; H 0.126 -3.176 -5.334; H -0.061 -2.272 -4.086; O 3.776 -4.092 -2.754; H 3.218 -4.884 -2.747; H 3.329 -3.455 -2.146; O -3.444 2.486 -3.519; H -3.028 1.642 -3.789; H -2.720 2.925 -3.024"}], "run_times": ["a search by a learned potential (OrbMol-v2, with a cheap continuum), with single points and forces by B3LYP-D4 in C-PCM water in PySCF, 2 runs (29 to 30 atoms): 1,124 to 1,229 s each on 16 vCPUs (AMD EPYC, Intel Xeon).", "relaxation of the likeliest forms by B3LYP-D4 in C-PCM water, in PySCF, 3 runs (26 to 29 atoms): 869 to 1,182 s each on 16 vCPUs (AMD EPYC, Intel Xeon).", "a search by a learned potential (OrbMol-v2, with a cheap continuum), with single points by B3LYP-D4 in C-PCM water in PySCF (3 atoms): 18 s on 8 vCPUs (AMD EPYC).", "relaxation of the likeliest forms by B3LYP-D4 in C-PCM water, in PySCF (3 atoms): 17 s on 4 vCPUs (AMD EPYC).", "vibrations by B3LYP-D4 in C-PCM water, in PySCF (3 atoms): 5 s on 4 vCPUs (AMD EPYC).", "def2-TZVPD single points in PySCF, in four functionals in SMD water, and in ωB97M-V also in C-PCM and a vacuum, 4 runs (3 to 21 atoms): 11 to 997 s each on 4 vCPUs (AMD EPYC, Intel Xeon).", "def2-TZVPD single points in PySCF, in four functionals in SMD water, and in ωB97M-V also in C-PCM and a vacuum, 8 runs (23 to 27 atoms): 658 to 1,033 s each on 8 vCPUs (AMD EPYC, Intel Xeon).", "vibrations by B3LYP-D4 in C-PCM water, in PySCF, 6 runs (20 to 27 atoms): 632 to 1,676 s each on 16 vCPUs (AMD EPYC, Intel Xeon).", "a search for forms with more bound waters by a learned potential (OrbMol-v2, with a cheap continuum), with single points by B3LYP-D4 in C-PCM water in PySCF, 2 runs (29 to 30 atoms): 140 to 146 s each on 8 vCPUs (AMD EPYC).", "a search of outer waters by a learned potential (OrbMol-v2, with a cheap continuum), 4 runs (56 to 63 atoms): 569 to 1,252 s each on 32 vCPUs (AMD EPYC, Intel Xeon).", "relaxation with outer waters by B3LYP-D4 in C-PCM water, in PySCF, 8 runs (56 to 63 atoms): 1,089 to 2,087 s each on 32 vCPUs (AMD EPYC, Intel Xeon).", "a search of outer waters by a learned potential (OrbMol-v2, with a cheap continuum), with a closed-shell stand-in for the centre, 4 runs (56 to 63 atoms): 864 to 1,979 s each on 32 vCPUs (AMD EPYC, Intel Xeon).", "def2-TZVPD single points in PySCF, in three functionals in SMD water, 4 runs (56 to 63 atoms): 1,226 to 1,955 s each on 32 vCPUs (AMD EPYC, Intel Xeon).", "vibrations with outer waters by B3LYP-D4 in C-PCM water, in PySCF, 8 runs (62 to 63 atoms): 2,427 to 5,227 s each on 32 vCPUs (AMD EPYC, Intel Xeon).", "a search by a learned potential (OrbMol-v2, with a cheap continuum and a closed-shell stand-in for the centre), with single points and forces by B3LYP-D4 in C-PCM water in PySCF (29 atoms): 1,187 s on 16 vCPUs (AMD EPYC)."]}